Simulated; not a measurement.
{"formula": "C8H8O3", "space_group": "Cc", "property": "spin–orbit splittings at the band edges", "method": {"name": "r²SCAN with spin–orbit coupling", "program": "dft", "known_error": "In our tests on 11 semiconductors with no atom heavier than tellurium, r²SCAN's split-off energies were typically 5% under the measured ones (in Carrier and Wei, arXiv:cond-mat/0403409), while its gaps are usually too narrow, and its spin splittings have had only one test against measurement (Sakano et al., arXiv:1205.3005)."}, "notes": ["The bands, and so the gap, were made self-consistent with spin–orbit coupling, with no atom moved.", "Coordinates of k are in the reciprocal axes of the conventional cell.", "The remaining notes are on the crystal's structure and ground state.", "In a crystal of molecules, the gap in r²SCAN+rVV10 was typically 35 to 45% narrower than by G₀W₀ in our tests."], "values": {"r²SCAN_gap_without_the_coupling_eV": 3.44, "r²SCAN_gap_with_the_coupling_eV": 3.44, "valence_top_at": "near k = (0.81, 0.05, −0.24)", "conduction_bottom_at": "Γ", "valence_spin_splitting_meV": 0, "conduction_spin_splitting_meV": 0, "conduction_spin_splitting_coefficient_α_eV_Å": "under 0.05"}, "structure": {"cell": {"a": 16.994, "b": 7.012, "c": 5.984, "beta": 105.63}, "sites": [["C", "4a", 0, 0.1687, 0], ["C", "4a", 0.0142, 0.3292, 0.4357], ["C", "4a", 0.0752, 0.1768, 0.1609], ["C", "4a", 0.0833, 0.2556, 0.3809], ["C", "4a", 0.1635, 0.2503, 0.5499], ["C", "4a", 0.2403, 0.3152, 0.9329], ["C", "4a", 0.431, 0.2602, 0.5571], ["C", "4a", 0.4384, 0.1787, 0.7757], ["H", "4a", 0.0201, 0.3916, 0.6048], ["H", "4a", 0.1289, 0.1205, 0.1193], ["H", "4a", 0.2276, 0.3775, 0.0854], ["H", "4a", 0.2578, 0.1661, 0.965], ["H", "4a", 0.2886, 0.3944, 0.885], ["H", "4a", 0.3139, 0.2296, 0.4549], ["H", "4a", 0.3847, 0.1213, 0.8171], ["H", "4a", 0.4929, 0.3933, 0.3299], ["O", "4a", 0.1645, 0.329, 0.7535], ["O", "4a", 0.2244, 0.1762, 0.5134], ["O", "4a", 0.3593, 0.2723, 0.3944]], "relaxed_in": "r²SCAN+rVV10", "starting_structure": "a measured one from the Crystallography Open Database"}, "ground_state": {"method": "r²SCAN+rVV10", "program": "dft", "energy_above_hull_meV_per_atom": 190, "magnetic_order": "none"}, "notes_on_the_results": {"notes": ["Without the coupling, neither edge is a threefold level that lies clear of the other bands, so no split-off energy is given.", "Spins at the valence edge: the band's two branches lie within 1 meV of each other. The edge is a valley away from the k-points at which time reversal makes them meet, so it has no linear coefficient.", "Spins at the conduction edge: the band's two branches lie within 1 meV of each other. Near Γ they have no splitting that is linear in k, or one with a coefficient under 0.05 eV Å.", "The remaining notes are on the crystal's structure and ground state.", "Its volume ends 9% smaller than in the measured structure from which it began. The calculation leaves out thermal and zero-point expansion."]}, "run_times": {"this_property": ["r²SCAN single point (38 atoms, 32 k-points): 30 s on 4 vCPUs (Intel Xeon).", "r²SCAN single point (38 atoms, 120 k-points): 16 s on 16 vCPUs (Intel Xeon).", "r²SCAN single point with band energies, 2 runs (38 atoms, 32 k-points): 18 s (bands at 16 k-points) and 19 s (bands at 68 k-points) on 16 vCPUs (Intel Xeon).", "r²SCAN+SOC single point with band energies (38 atoms, 32 k-points, with a search for the band edges over many further k-points): 83 s on 16 vCPUs (Intel Xeon).", "Together these used 38 vCPU-minutes."]}}